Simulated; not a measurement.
{"formula": "BiCuO2", "space_group": "C2/m", "property": "Seebeck coefficient against doping and temperature", "of": {"carriers": "electrons"}, "method": {"name": "Boltzmann equation at a constant relaxation time, on r²SCAN's bands with spin–orbit coupling", "program": "The DFT code and BoltzTraP2 26.3.1", "known_error": "In our tests on 18 doped crystals with gaps under 1 eV in r²SCAN, it missed 76 measured coefficients by 24 μV/K in the median, and nine in ten by under 100."}, "notes": ["BoltzTraP2 interpolated the bands from 333 k-points that symmetry leaves distinct, and misses further points near the edges by about 1 meV.", "Each mass is that of one parabolic band with as many electrons and the same conductivity or Seebeck coefficient. Those are of the electrons alone, and count the undoped crystal's own among them.", "The values without an axis are for grains of all orientations side by side. In so low a symmetry the axes are the conductivity's principal ones, which are found anew at each doping and temperature.", "While one sign of carrier conducts, the coefficient depends on how the relaxation time changes with energy, and not on its length. The second set of values has scattering in proportion to the density of states, which in doped crystals missed measurements by more, nearly always falling short, and sometimes had the wrong sign.", "The highest power factor is sought among the dopings of 10¹⁷ to 10²¹ per cm³ that give the coefficient the carriers' own sign, and leave the Fermi level within 0.5 eV of the gap.", "Doping only moves the Fermi level in the static crystal's bands, which is crude at 10²¹ per cm³. Phonon drag and polarons are left out, and whether the crystal can be so doped or so heated isn't calculated.", "The remaining notes are on the crystal's structure and ground state.", "r²SCAN binds monovalent Cu in oxides too weakly against divalent Cu and the metal, by about 0.1 eV for each Cu atom in our test against measurement. So it makes Cu₂O unstable against CuO and Cu, though the real one is stable.", "r²SCAN puts Cu's and Ag's filled d levels too high, so such a compound's gap is typically 0.8 to 1.5 eV too narrow, and can close.", "With spin–orbit coupling a gap in r²SCAN is usually too narrow, so it needn't be nearer the real one than the gap without."], "caution": "Some of these results are doubtful; see the notes after them.", "values": {"net_doping_per_cm3": [1e+18, 1e+19, 1e+20, 1e+21], "seebeck_coefficient_microvolt_per_K": {"300 K": [-382, -194, -60, null], "600 K": [-474, -280, -112, null], "900 K": [-477, -333, -154, null]}, "seebeck_coefficient_with_scattering_by_density_of_states_microvolt_per_K": {"300 K": [-331, -149, -33, null], "600 K": [-421, -228, -70, null], "900 K": [-449, -277, -102, null]}, "seebeck_coefficient_by_axis_microvolt_per_K": {"best conducting": {"300 K": [-383, -195, -61, null], "600 K": [-476, -281, -114, null], "900 K": [-476, -334, -156, null]}, "second": {"300 K": [-382, -194, -59, null], "600 K": [-473, -279, -111, null], "900 K": [-492, -331, -152, null]}, "third": {"300 K": [-383, -194, -60, null], "600 K": [-474, -280, -112, null], "900 K": [-458, -332, -153, null]}}, "conductivity_over_relaxation_time_1e18_per_ohm_m_s": {"300 K": [0.066, 0.65, 5.9, null], "600 K": [0.062, 0.61, 5.7, null], "900 K": [0.078, 0.58, 5.4, null]}, "conductivity_over_relaxation_time_by_axis_1e18_per_ohm_m_s": {"best conducting": {"300 K": [0.077, 0.76, 7.0, null], "600 K": [0.073, 0.72, 6.8, null], "900 K": [0.093, 0.69, 6.5, null]}, "second": {"300 K": [0.075, 0.74, 6.6, null], "600 K": [0.07, 0.69, 6.3, null], "900 K": [0.086, 0.65, 6.0, null]}, "third": {"300 K": [0.046, 0.45, 4.1, null], "600 K": [0.043, 0.43, 3.9, null], "900 K": [0.055, 0.4, 3.8, null]}}, "undoped_seebeck_coefficient_microvolt_per_K": {"600 K": -651, "900 K": -454}, "undoped_seebeck_coefficient_with_scattering_by_density_of_states_microvolt_per_K": {"600 K": -778, "900 K": -508}, "undoped_seebeck_coefficient_by_axis_microvolt_per_K": {"best conducting": {"600 K": -634, "900 K": -443}, "second": {"600 K": -744, "900 K": -508}, "third": {"600 K": -546, "900 K": -394}}, "undoped_conductivity_over_relaxation_time_1e18_per_ohm_m_s": {"600 K": 0.001, "900 K": 0.041}, "undoped_conductivity_over_relaxation_time_by_axis_1e18_per_ohm_m_s": {"best conducting": {"600 K": 0.0012, "900 K": 0.049}, "second": {"600 K": 0.0011, "900 K": 0.043}, "third": {"600 K": 0.00077, "900 K": 0.03}}, "undoped_carriers_of_each_sign_per_cm3": {"600 K": 1.5e+16, "900 K": 6.4e+17}, "fermi_level_above_the_conduction_band_bottom_eV": {"300 K": [-0.05, 0.02, 0.17, null], "600 K": [-0.16, -0.03, 0.16, null], "900 K": [-0.26, -0.1, 0.13, null]}, "conductivity_mass_in_electron_masses": {"300 K": [0.43, 0.43, 0.48, null], "600 K": [0.45, 0.46, 0.5, null], "900 K": [0.48, 0.49, 0.52, null]}, "seebeck_mass_in_electron_masses": {"300 K": [0.42, 0.42, 0.44, null], "600 K": [0.43, 0.43, 0.45, null], "900 K": [0.44, 0.44, 0.45, null]}, "highest_power_factor_over_relaxation_time_1e10_W_per_m_K2_s": {"300 K": 2.7, "600 K": 7.3, "900 K": 13}, "doping_at_that_power_factor_per_cm3": {"300 K": 2e+19, "600 K": 7e+19, "900 K": 1e+20}, "seebeck_coefficient_at_that_power_factor_microvolt_per_K": {"300 K": -132, "600 K": -136, "900 K": -141}, "gap_of_these_bands_eV": 0.97}, "structure": {"cell": {"a": 11.408, "b": 3.594, "c": 6.799, "beta": 99.35}, "sites": [["Bi", "4i", 0.2442, 0, 0.7363], ["Cu", "2a", 0, 0, 0], ["Cu", "2d", 0, 0.5, 0.5], ["O", "4i", 0.1515, 0, 0.1294], ["O", "4i", 0.3415, 0, 0.4897]], "relaxed_in": "r²SCAN", "starting_structure": "a calculated one from the Alexandria database"}, "ground_state": {"method": "r²SCAN", "program": "dft", "energy_above_hull_meV_per_atom": 100, "magnetic_order": "none"}, "notes_on_the_results": {"notes": ["The undoped crystal's own electrons and holes change the coefficient by 10 μV/K or more up to 10¹⁸ per cm³ at 900 K, and the second set's often at heavier doping and lower temperature too. Those values hang on the gap, and on giving electrons and holes the same relaxation time. r²SCAN usually makes a gap too narrow. HSE06 gives these bands a gap of 1.86 eV.", "The bands have a gap of 0.97 eV, against a gap of 1.16 eV without spin–orbit coupling.", "Within 0.3 eV of their bottom, the conduction bands have minima at Γ (one valley).", "The undoped values hang on the gap, and the coefficient above all on the assumption that electrons and holes have the same relaxation time. At 600 K they hold only for a perfect crystal, since a real one's defects can outnumber so few carriers. At 600 K the coefficient can be tens of μV/K off, since the sums count no state over 18 kT from the Fermi level. At 300 K the gap is too wide for the sums to give them.", "A null Seebeck coefficient at one doping is where the Fermi level would lie over 0.5 eV beyond the gap, which wasn't calculated.", "The remaining notes are on the crystal's structure and ground state.", "Another structure of this formula, one from the Materials Project in space group P2_1/m, lies 51 meV per atom below the crystal."]}, "run_times": {"this_property": ["r²SCAN+SOC single point with band energies, 3 runs (8 atoms, 80 k-points): from 10 s (bands at 42 k-points) to 30 s (bands at 240 k-points) on 16 vCPUs (AMD EPYC), summing to 57 s.", "BoltzTraP2, band interpolation and Boltzmann transport (8 atoms, 10 bands, 333 irreducible k-points): 8 s on 4 vCPUs (AMD EPYC).", "BoltzTraP2, band interpolation and search for valleys (8 atoms, 10 bands, 333 irreducible k-points): 4 s on 4 vCPUs (AMD EPYC).", "Together these used 16 vCPU-minutes."]}}